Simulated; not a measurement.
{"formula": "Ni2Pd4Cu3", "space_group": "C2/m", "property": "magnetic ground state among collinear orders", "method": {"name": "r²SCAN", "program": "dft", "known_error": "On metals of V to Ni other than oxides and halides in our tests, it told rightly whether a magnet has a net moment or is an antiferromagnet in 82 of 96, made strong magnets' net moments 14% too large on average, and gave moments to 13 of 22 that have no magnetic order. Its competing phases and elements may have used any of our builds. Put on one zero, their energies agreed within 0.13 meV per atom in nine of ten, but about one magnetic run in fifty ended in another state."}, "notes": ["The moments are spins alone, and a site's is that within a sphere whose radius is about 0.4 of its atom's shortest bond.", "A label such as Pd1 counts that element's sites, in the structure's order.", "Moments that are too large can reverse the polarisation's sign, as they do in iron.", "In our tests r²SCAN made most magnetic metals' net moments too large, a few by over half. A weak moment can be several times too large, and even a large one may not be real."], "caution": "Some of these results are doubtful; see the notes after them.", "values": {"magnetic_order": "ferromagnetic", "kind_of_order_is_decided_in_this_method": false, "net_moment_μB_per_formula_unit": 2.03, "magnetisation_T": 0.2, "site_moments_μB": {"Ni": 0.94, "Pd1": 0.09, "Pd2": 0.07}, "spin_polarisation_at_fermi_level_percent": -52, "list_of_orders": [{"order": "parallel spins", "energy_meV_per_magnetic_atom": 0}, {"order": "spins opposed in none of the Ni–Ni pairs at 2.44 Å, none at 4.80 Å and all at 6.46 Å", "energy_meV_per_magnetic_atom": 4.7}, {"order": "spins opposed in none of the Ni–Ni pairs at 2.44 Å, all at 4.80 Å and all at 6.46 Å", "energy_meV_per_magnetic_atom": 6.9}, {"order": "spins opposed in none of the Ni–Ni pairs at 2.44 Å, all at 4.80 Å and none at 6.46 Å", "energy_meV_per_magnetic_atom": 12.5}, {"order": "spins opposed in all of the Ni–Ni pairs at 2.44 Å, all at 4.80 Å and none at 6.46 Å", "energy_meV_per_magnetic_atom": 100}]}, "structure": {"cell": {"a": 13.073, "b": 2.684, "c": 8.652, "beta": 129.38}, "sites": [["Ni", "4i", 0.2913, 0, 0.9323], ["Pd", "4i", 0.0378, 0, 0.7377], ["Pd", "4i", 0.3309, 0, 0.6775], ["Cu", "2a", 0, 0, 0], ["Cu", "4i", 0.3669, 0, 0.4004]], "relaxed_in": "r²SCAN", "starting_structure": "a calculated one from the Alexandria database"}, "ground_state": {"method": "r²SCAN", "program": "dft", "energy_above_hull_meV_per_atom": 79}, "notes_on_the_results": {"notes": ["By their coarse meshes of k-points, the list's energies can be several meV off.", "The polarisation is averaged over about 0.1 eV, and is negative since it favours the minority spin.", "The magnetic order is undecided, since the lowest states are too close to rank with confidence. One of them has opposed spins and no net moment, and the values are for another.", "This is the lowest state found from 14 collinear starts. The list's distances and energies, per Ni, are from rougher runs with fewer k-points, on the structure relaxed from parallel spins. With the two compared states relaxed and with the full k-points, the best other state lies 2.5 meV per Ni higher. The list leaves out further states, from +52 up."]}}